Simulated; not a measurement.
{"series": "Al on Mg in MgZnO₂", "what_changes": "the dopant's concentration, and with it the shape of its ordered array", "about": "These values are gathered from the members' own records, and the series may have further members that aren't given here. A pair of members is compared in the methods that have both. The methods disagree on it if two put it in opposite orders, each by more than any stated margin, and it's otherwise too close to tell if one is within that margin. Signs are counted likewise. A percentage is null where the mean size is within the margin. Agreement between methods doesn't show that they're right.", "quantities": [{"quantity": "free electrons for each dopant, with holes negative", "methods_and_checks": ["Plane-wave PAW calculations in VASP 6.6.1 (our patched build) of ordered supercells with the undoped lattice, on r²SCAN's structures (with rVV10 in a layered host), with no spin–orbit coupling. Our own script unfolds their bands onto the host's."], "members": [{"member": "3.12% of the Mg sites (6.6×10²⁰ cm⁻³)", "r²SCAN": 1.0, "TASK": 1.0, "LAK": 1.0}, {"member": "6.25% of the Mg sites (1.3×10²¹ cm⁻³)", "HSE06": 1.0, "r²SCAN": 1.0, "TASK": 1.0, "LAK": 1.0}, {"member": "12.5% of the Mg sites (2.6×10²¹ cm⁻³)", "HSE06": 1.0, "r²SCAN": 1.0, "TASK": 1.0, "LAK": 1.0}], "agreement": {"margin": 0.15, "all methods": {"on_each_member's_sign": {"agree": 3, "disagree": 0}, "on_each_pair's_order": {"agree": 0, "disagree": 0, "too_close_to_tell": 3}}, "TASK against r²SCAN": {"on_each_member's_sign": {"agree": 3, "disagree": 0}, "on_each_pair's_order": {"agree": 0, "disagree": 0, "too_close_to_tell": 3}, "mean_difference": 0.0, "mean_absolute_difference_as_percent_of_the_mean_size": 0.0, "mean_absolute_difference_in_changes_between_members_as_percent_of_their_mean_size": null}, "LAK against r²SCAN": {"on_each_member's_sign": {"agree": 3, "disagree": 0}, "on_each_pair's_order": {"agree": 0, "disagree": 0, "too_close_to_tell": 3}, "mean_difference": 0.0, "mean_absolute_difference_as_percent_of_the_mean_size": 0.0, "mean_absolute_difference_in_changes_between_members_as_percent_of_their_mean_size": null}, "HSE06 against r²SCAN": {"on_each_member's_sign": {"agree": 2, "disagree": 0}, "on_each_pair's_order": {"agree": 0, "disagree": 0, "too_close_to_tell": 1}, "mean_difference": 0.0, "mean_absolute_difference_as_percent_of_the_mean_size": 0.0, "mean_absolute_difference_in_changes_between_members_as_percent_of_their_mean_size": null}}}, {"quantity": "the change in the gap between the host's band edges, at the undoped lattice, in eV", "methods_and_checks": ["Plane-wave PAW calculations in VASP 6.6.1 (our patched build) of ordered supercells with the undoped lattice, on r²SCAN's structures (with rVV10 in a layered host), with no spin–orbit coupling. Our own script unfolds their bands onto the host's. None of these functionals has the carriers' dynamical screening, which narrows a real doped crystal's gap, and only the hybrid has part of their exchange. The gap's narrowing by carriers missed our check: for Si in β-Ga₂O₃ and Zn in GaAs, HSE06 gave only about 12% of that inferred from measurements, and the meta-GGAs about 5%. For 11 isovalent dopants in tetrahedral hosts and In₂O₃, HSE06's change of gap, with the lattice free, always had the measured sign, and a median error of 0.02 eV, or 18% (15 to 34% in the meta-GGAs). It missed our check on the differences between one host's dopants. The array's shape matters. For 147 dopants in two shapes of cell, scaled to one concentration, r²SCAN's change of gap differed by a median of 0.012 eV (28% of it), and for one in ten by over 0.04 eV, or more than its own size. The edges are the host's own, at Γ and at Γ, and each is the mean of any states that the dopant splits, at one k-point of the cell. Its own states, a split-off one or another valley may lie further into the gap."], "members": [{"member": "3.12% of the Mg sites (6.6×10²⁰ cm⁻³)", "r²SCAN": -0.044, "TASK": -0.082, "LAK": -0.036}, {"member": "6.25% of the Mg sites (1.3×10²¹ cm⁻³)", "HSE06": -0.187, "r²SCAN": -0.054, "TASK": -0.123, "LAK": -0.041}, {"member": "12.5% of the Mg sites (2.6×10²¹ cm⁻³)", "HSE06": -0.317, "r²SCAN": -0.078, "TASK": -0.2, "LAK": -0.053}], "agreement": {"margin": 0.01, "all methods": {"on_each_member's_sign": {"agree": 3, "disagree": 0}, "on_each_pair's_order": {"agree": 2, "disagree": 0, "too_close_to_tell": 1}}, "TASK against r²SCAN": {"on_each_member's_sign": {"agree": 3, "disagree": 0}, "on_each_pair's_order": {"agree": 2, "disagree": 0, "too_close_to_tell": 1}, "mean_difference": -0.0763, "mean_absolute_difference_as_percent_of_the_mean_size": 130.1, "mean_absolute_difference_in_changes_between_members_as_percent_of_their_mean_size": 247.1}, "LAK against r²SCAN": {"on_each_member's_sign": {"agree": 3, "disagree": 0}, "on_each_pair's_order": {"agree": 2, "disagree": 0, "too_close_to_tell": 1}, "mean_difference": 0.0153, "mean_absolute_difference_as_percent_of_the_mean_size": 26.1, "mean_absolute_difference_in_changes_between_members_as_percent_of_their_mean_size": 50.0}, "HSE06 against r²SCAN": {"on_each_member's_sign": {"agree": 2, "disagree": 0}, "on_each_pair's_order": {"agree": 1, "disagree": 0}, "mean_difference": -0.186, "mean_absolute_difference_as_percent_of_the_mean_size": 281.8, "mean_absolute_difference_in_changes_between_members_as_percent_of_their_mean_size": 441.7}}}, {"quantity": "the change in the gap once the lattice is free, in eV", "methods_and_checks": ["Plane-wave PAW calculations in VASP 6.6.1 (our patched build) of ordered supercells with the undoped lattice, on r²SCAN's structures (with rVV10 in a layered host), with no spin–orbit coupling. Our own script unfolds their bands onto the host's. None of these functionals has the carriers' dynamical screening, which narrows a real doped crystal's gap, and only the hybrid has part of their exchange. The gap's narrowing by carriers missed our check: for Si in β-Ga₂O₃ and Zn in GaAs, HSE06 gave only about 12% of that inferred from measurements, and the meta-GGAs about 5%. For 11 isovalent dopants in tetrahedral hosts and In₂O₃, HSE06's change of gap, with the lattice free, always had the measured sign, and a median error of 0.02 eV, or 18% (15 to 34% in the meta-GGAs). It missed our check on the differences between one host's dopants. The array's shape matters. For 147 dopants in two shapes of cell, scaled to one concentration, r²SCAN's change of gap differed by a median of 0.012 eV (28% of it), and for one in ten by over 0.04 eV, or more than its own size. The edges are the host's own, at Γ and at Γ, and each is the mean of any states that the dopant splits, at one k-point of the cell. Its own states, a split-off one or another valley may lie further into the gap. To that is added the undoped host's change of gap, in r²SCAN, under the strain that would free the doped cell."], "members": [{"member": "3.12% of the Mg sites (6.6×10²⁰ cm⁻³)", "r²SCAN": -0.047, "TASK": -0.085, "LAK": -0.039}, {"member": "6.25% of the Mg sites (1.3×10²¹ cm⁻³)", "HSE06": -0.193, "r²SCAN": -0.061, "TASK": -0.129, "LAK": -0.047}, {"member": "12.5% of the Mg sites (2.6×10²¹ cm⁻³)", "HSE06": -0.332, "r²SCAN": -0.093, "TASK": -0.215, "LAK": -0.068}], "agreement": {"margin": 0.01, "all methods": {"on_each_member's_sign": {"agree": 3, "disagree": 0}, "on_each_pair's_order": {"agree": 2, "disagree": 0, "too_close_to_tell": 1}}, "TASK against r²SCAN": {"on_each_member's_sign": {"agree": 3, "disagree": 0}, "on_each_pair's_order": {"agree": 3, "disagree": 0}, "mean_difference": -0.076, "mean_absolute_difference_as_percent_of_the_mean_size": 113.4, "mean_absolute_difference_in_changes_between_members_as_percent_of_their_mean_size": 182.6}, "LAK against r²SCAN": {"on_each_member's_sign": {"agree": 3, "disagree": 0}, "on_each_pair's_order": {"agree": 2, "disagree": 0, "too_close_to_tell": 1}, "mean_difference": 0.0157, "mean_absolute_difference_as_percent_of_the_mean_size": 23.4, "mean_absolute_difference_in_changes_between_members_as_percent_of_their_mean_size": 37.0}, "HSE06 against r²SCAN": {"on_each_member's_sign": {"agree": 2, "disagree": 0}, "on_each_pair's_order": {"agree": 1, "disagree": 0}, "mean_difference": -0.185, "mean_absolute_difference_as_percent_of_the_mean_size": 240.9, "mean_absolute_difference_in_changes_between_members_as_percent_of_their_mean_size": 334.4}}}, {"quantity": "the Fermi level's depth into the conduction band, in eV", "methods_and_checks": ["Plane-wave PAW calculations in VASP 6.6.1 (our patched build) of ordered supercells with the undoped lattice, on r²SCAN's structures (with rVV10 in a layered host), with no spin–orbit coupling. Our own script unfolds their bands onto the host's. The rise of the absorption edge, or of the Fermi level over the valence edge, missed our check: for 10 donors in oxides and GaN, HSE06's was always above the measured one, by a median of 0.24 eV, or 82%, and the meta-GGAs' by 0.23 to 0.29 eV. It had the right order in 39 of the 41 pairs of one lab's samples that differ by over 0.05 eV. Between two shapes of cell, for 120 donors and acceptors in r²SCAN, the dopant's effect on the Fermi level differed by a median of 0.006 eV (2% of its depth), and for one in ten by over 0.04 eV (9%). Its effect on the mass differed by under 4% of the mass for nine in ten."], "members": [{"member": "3.12% of the Mg sites (6.6×10²⁰ cm⁻³)", "r²SCAN": 0.748, "TASK": 0.684, "LAK": 0.735}, {"member": "6.25% of the Mg sites (1.3×10²¹ cm⁻³)", "HSE06": 1.133, "r²SCAN": 1.09, "TASK": 1.019, "LAK": 1.076}, {"member": "12.5% of the Mg sites (2.6×10²¹ cm⁻³)", "HSE06": 1.677, "r²SCAN": 1.561, "TASK": 1.495, "LAK": 1.547}], "agreement": {"margin": 0.03, "all methods": {"on_each_member's_sign": {"agree": 3, "disagree": 0}, "on_each_pair's_order": {"agree": 3, "disagree": 0}}, "TASK against r²SCAN": {"on_each_member's_sign": {"agree": 3, "disagree": 0}, "on_each_pair's_order": {"agree": 3, "disagree": 0}, "mean_difference": -0.067, "mean_absolute_difference_as_percent_of_the_mean_size": 5.9, "mean_absolute_difference_in_changes_between_members_as_percent_of_their_mean_size": 0.9}, "LAK against r²SCAN": {"on_each_member's_sign": {"agree": 3, "disagree": 0}, "on_each_pair's_order": {"agree": 3, "disagree": 0}, "mean_difference": -0.0137, "mean_absolute_difference_as_percent_of_the_mean_size": 1.2, "mean_absolute_difference_in_changes_between_members_as_percent_of_their_mean_size": 0.1}, "HSE06 against r²SCAN": {"on_each_member's_sign": {"agree": 2, "disagree": 0}, "on_each_pair's_order": {"agree": 1, "disagree": 0}, "mean_difference": 0.0795, "mean_absolute_difference_as_percent_of_the_mean_size": 6.0, "mean_absolute_difference_in_changes_between_members_as_percent_of_their_mean_size": 15.5}}}, {"quantity": "the electrons' optical mass, in free electron masses", "methods_and_checks": ["Plane-wave PAW calculations in VASP 6.6.1 (our patched build) of ordered supercells with the undoped lattice, on r²SCAN's structures (with rVV10 in a layered host), with no spin–orbit coupling. Our own script unfolds their bands onto the host's. The masses missed our check against measured plasma energies: for 10 pairs of host and dopant, HSE06's median error was 32%, and the meta-GGAs' 19 to 34%. In HSE06, Mo in In₂O₃ got no mass, and counts as a miss. P in Ge was within 1%, Sn in In₂O₃ about 10% too light, C in GaAs 45% too heavy, and Nb in SrTiO₃ 65% too light. Two labs' masses for Al in ZnO themselves differ by a factor of 1.8. Between two shapes of cell, for 120 donors and acceptors in r²SCAN, the dopant's effect on the Fermi level differed by a median of 0.006 eV (2% of its depth), and for one in ten by over 0.04 eV (9%). Its effect on the mass differed by under 4% of the mass for nine in ten."], "members": [{"member": "3.12% of the Mg sites (6.6×10²⁰ cm⁻³)", "r²SCAN": 0.439, "TASK": 0.458, "LAK": 0.442}, {"member": "6.25% of the Mg sites (1.3×10²¹ cm⁻³)", "HSE06": 0.476, "r²SCAN": 0.508, "TASK": 0.515, "LAK": 0.507}, {"member": "12.5% of the Mg sites (2.6×10²¹ cm⁻³)", "HSE06": 0.549, "r²SCAN": 0.601, "TASK": 0.595, "LAK": 0.597}], "agreement": {"margin": 0.04, "all methods": {"on_each_member's_sign": {"agree": 3, "disagree": 0}, "on_each_pair's_order": {"agree": 3, "disagree": 0}}, "TASK against r²SCAN": {"on_each_member's_sign": {"agree": 3, "disagree": 0}, "on_each_pair's_order": {"agree": 3, "disagree": 0}, "mean_difference": 0.00667, "mean_absolute_difference_as_percent_of_the_mean_size": 2.1, "mean_absolute_difference_in_changes_between_members_as_percent_of_their_mean_size": 15.4}, "LAK against r²SCAN": {"on_each_member's_sign": {"agree": 3, "disagree": 0}, "on_each_pair's_order": {"agree": 3, "disagree": 0}, "mean_difference": -0.000667, "mean_absolute_difference_as_percent_of_the_mean_size": 0.5, "mean_absolute_difference_in_changes_between_members_as_percent_of_their_mean_size": 4.3}, "HSE06 against r²SCAN": {"on_each_member's_sign": {"agree": 2, "disagree": 0}, "on_each_pair's_order": {"agree": 1, "disagree": 0}, "mean_difference": -0.042, "mean_absolute_difference_as_percent_of_the_mean_size": 7.6, "mean_absolute_difference_in_changes_between_members_as_percent_of_their_mean_size": 21.5}}}, {"quantity": "the electrons' optical mass over that of the undoped host's rigid bands with as many, less one, in %", "methods_and_checks": ["Plane-wave PAW calculations in VASP 6.6.1 (our patched build) of ordered supercells with the undoped lattice, on r²SCAN's structures (with rVV10 in a layered host), with no spin–orbit coupling. Our own script unfolds their bands onto the host's. Between two shapes of cell, for 120 donors and acceptors in r²SCAN, the dopant's effect on the Fermi level differed by a median of 0.006 eV (2% of its depth), and for one in ten by over 0.04 eV (9%). Its effect on the mass differed by under 4% of the mass for nine in ten."], "members": [{"member": "3.12% of the Mg sites (6.6×10²⁰ cm⁻³)", "r²SCAN": 0.0, "TASK": 0.0, "LAK": 0.0}, {"member": "6.25% of the Mg sites (1.3×10²¹ cm⁻³)", "HSE06": -2.0, "r²SCAN": 0.0, "TASK": 0.0, "LAK": 1.0}, {"member": "12.5% of the Mg sites (2.6×10²¹ cm⁻³)", "HSE06": -4.0, "r²SCAN": 0.0, "TASK": -1.0, "LAK": 0.0}], "agreement": {"margin": 8.0, "all methods": {"on_each_member's_sign": {"agree": 0, "disagree": 0, "too_close_to_tell": 3}, "on_each_pair's_order": {"agree": 0, "disagree": 0, "too_close_to_tell": 3}}, "TASK against r²SCAN": {"on_each_member's_sign": {"agree": 0, "disagree": 0, "too_close_to_tell": 3}, "on_each_pair's_order": {"agree": 0, "disagree": 0, "too_close_to_tell": 3}, "mean_difference": -0.333, "mean_absolute_difference_as_percent_of_the_mean_size": null, "mean_absolute_difference_in_changes_between_members_as_percent_of_their_mean_size": null}, "LAK against r²SCAN": {"on_each_member's_sign": {"agree": 0, "disagree": 0, "too_close_to_tell": 3}, "on_each_pair's_order": {"agree": 0, "disagree": 0, "too_close_to_tell": 3}, "mean_difference": 0.333, "mean_absolute_difference_as_percent_of_the_mean_size": null, "mean_absolute_difference_in_changes_between_members_as_percent_of_their_mean_size": null}, "HSE06 against r²SCAN": {"on_each_member's_sign": {"agree": 0, "disagree": 0, "too_close_to_tell": 2}, "on_each_pair's_order": {"agree": 0, "disagree": 0, "too_close_to_tell": 1}, "mean_difference": -3.0, "mean_absolute_difference_as_percent_of_the_mean_size": null, "mean_absolute_difference_in_changes_between_members_as_percent_of_their_mean_size": null}}}, {"quantity": "the rise of the vertical absorption edge with electrons, at the undoped lattice, in eV", "methods_and_checks": ["Plane-wave PAW calculations in VASP 6.6.1 (our patched build) of ordered supercells with the undoped lattice, on r²SCAN's structures (with rVV10 in a layered host), with no spin–orbit coupling. Our own script unfolds their bands onto the host's. None of these functionals has the carriers' dynamical screening, which narrows a real doped crystal's gap, and only the hybrid has part of their exchange. The rise of the absorption edge, or of the Fermi level over the valence edge, missed our check: for 10 donors in oxides and GaN, HSE06's was always above the measured one, by a median of 0.24 eV, or 82%, and the meta-GGAs' by 0.23 to 0.29 eV. It had the right order in 39 of the 41 pairs of one lab's samples that differ by over 0.05 eV."], "members": [{"member": "3.12% of the Mg sites (6.6×10²⁰ cm⁻³)", "r²SCAN": 0.71, "TASK": 0.606, "LAK": 0.702}, {"member": "6.25% of the Mg sites (1.3×10²¹ cm⁻³)", "HSE06": 0.959, "r²SCAN": 1.046, "TASK": 0.904, "LAK": 1.043}, {"member": "12.5% of the Mg sites (2.6×10²¹ cm⁻³)", "HSE06": 1.381, "r²SCAN": 1.499, "TASK": 1.309, "LAK": 1.507}], "agreement": {"margin": 0.03, "all methods": {"on_each_member's_sign": {"agree": 3, "disagree": 0}, "on_each_pair's_order": {"agree": 3, "disagree": 0}}, "TASK against r²SCAN": {"on_each_member's_sign": {"agree": 3, "disagree": 0}, "on_each_pair's_order": {"agree": 3, "disagree": 0}, "mean_difference": -0.145, "mean_absolute_difference_as_percent_of_the_mean_size": 13.4, "mean_absolute_difference_in_changes_between_members_as_percent_of_their_mean_size": 10.9}, "LAK against r²SCAN": {"on_each_member's_sign": {"agree": 3, "disagree": 0}, "on_each_pair's_order": {"agree": 3, "disagree": 0}, "mean_difference": -0.001, "mean_absolute_difference_as_percent_of_the_mean_size": 0.6, "mean_absolute_difference_in_changes_between_members_as_percent_of_their_mean_size": 2.0}, "HSE06 against r²SCAN": {"on_each_member's_sign": {"agree": 2, "disagree": 0}, "on_each_pair's_order": {"agree": 1, "disagree": 0}, "mean_difference": -0.103, "mean_absolute_difference_as_percent_of_the_mean_size": 8.1, "mean_absolute_difference_in_changes_between_members_as_percent_of_their_mean_size": 6.8}}}, {"quantity": "the lattice's mean linear strain over the dopants' density, in Å³", "methods_and_checks": ["r²SCAN in VASP 6.6.1 (our patched build): the stress of an ordered supercell, relaxed at the undoped lattice, over the host's stiffness. Against measured lattices, for 17 dopants in Si, Ge, diamond, GaAs, GaSb and two oxides, the median error in the strain over the dopants' density was 0.25 Å³, or 9%, with every sign right, which passed our check. In those oxides, Nb's in SrTiO₃ was 1% too large, and Sn's in In₂O₃ 37% too small. It has no layered host."], "members": [{"member": "3.12% of the Mg sites (6.6×10²⁰ cm⁻³)", "r²SCAN": 0.23}, {"member": "6.25% of the Mg sites (1.3×10²¹ cm⁻³)", "r²SCAN": 0.17}, {"member": "12.5% of the Mg sites (2.6×10²¹ cm⁻³)", "r²SCAN": 0.21}]}]}